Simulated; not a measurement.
{"formula": "PbCrO4", "space_group": "P2_1/c", "property": "relaxed structure and ground state", "method": {"name": "vdW-DF2", "program": "VASP 6.6.1", "in_general": "The crystal is relaxed with density functional theory in VASP, a plane-wave PAW code, using vdW-DF2, a nonlocal van der Waals functional, with spin. DFT starts from a learned potential's guess (PET-MAD or PET-OMat) where that lies near the starting structure, and from the starting structure too where the guess goes far. A few collinear magnetic orders are tried wherever a moment survives, and the relaxation keeps the starting symmetry unless such an order lowers it. All this is at 0 K, for perfectly ordered crystals, without zero-point energy, spin–orbit coupling or a Hubbard U. VASP gives the energies, forces and stresses, and our own optimiser moves the atoms and the cell, with the stress corrected for the finite cutoff.", "caveats": ["Spin–orbit coupling, which is left out, may narrow this gap. In our tests on 186 insulators with lead, pooled over methods from PBE and r²SCAN to hybrids and G₀W₀, it took 0.3 eV off the gap in the median, and up to 1.4."]}, "structure": {"cell": {"a": 7.054, "b": 7.657, "c": 8.956, "beta": 127.24}, "sites": [["Pb", "4e", 0.1811, 0.1399, 0.2766], ["Cr", "4e", 0.3181, 0.6627, 0.2021], ["O", "4e", 0.145, 0.6571, 0.6233], ["O", "4e", 0.1885, 0.511, 0.2488], ["O", "4e", 0.3458, 0.5939, 0.0372], ["O", "4e", 0.4053, 0.2085, 0.1104]], "relaxed_in": "vdW-DF2", "starting_structure": "a measured one from the Crystallography Open Database", "before_relaxation": {"space_group": "P2_1/c", "cell": {"a": 6.799, "b": 7.438, "c": 8.727, "beta": 127.11}, "sites": [["Pb", "4e", 0.1756, 0.1455, 0.2787], ["Cr", "4e", 0.3192, 0.6636, 0.2011], ["O", "4e", 0.1355, 0.6575, 0.6245], ["O", "4e", 0.1964, 0.5042, 0.2538], ["O", "4e", 0.3437, 0.5999, 0.0295], ["O", "4e", 0.396, 0.2141, 0.1141]]}}, "values": {"volume_Å3_per_atom": 16.05, "density_g_per_cm3": 5.57, "formation_energy_eV_per_atom": -1.996, "band_gap_eV": 1.9, "least_direct_gap_eV": 1.91, "magnetic_order": "none"}, "measured": ["Measured at an unlisted temperature: a = 6.799 Å, b = 7.438 Å, c = 8.727 Å and β = 127.11° (Effenberger and Pertlik, Zeitschrift für Kristallographie, 1986; COD 9015975). The relaxed volume is 9.4% larger. In the measured cell, the relaxed fractional coordinates put every atom within 0.10 Å of its measured place."], "notes_on_the_results": {"notes": ["Relaxed PbCrO₄: space group P2_1/c, 24 atoms in the primitive cell, 16.05 Å³ per atom, 5.57 g/cm³", "Neighbours: Pb has 8 O at 2.59 to 2.86 Å [1 more O at 3.32 Å]. Cr has 4 O (1 at 1.67, 1 at 1.68 and 2 at 1.69 Å) [CrO₄ tetrahedron, angles 105 to 112°]. O1 has 1 Cr at 1.69 Å and 2 Pb at 2.59 and 2.86 Å. O2 has 1 Cr at 1.68 Å and 2 Pb at 2.67 and 2.86 Å. O3 has 1 Cr at 1.69 Å and 2 Pb at 2.59 and 2.70 Å. O4 has 1 Cr at 1.67 Å and 2 Pb at 2.66 and 2.80 Å. The shortest Pb–Cr distance is 3.43 Å.", "Formation energy: −1.996 eV per atom, from fcc Pb (space group Fm-3m), antiferromagnetic bcc Cr (space group Im-3m) and O₂ molecules.", "Magnetism: no moments survive from a start with parallel spins.", "Band gap (vdW-DF2): 1.90 eV, indirect, from a point near k = (0.48, 0, −0.25) to the zone-boundary point k = (0.5, 0, 0). At their nearest, the two edges' k-points lie 0.23 Å⁻¹ apart. The least direct gap is 1.91 eV, at the zone-boundary point k = (0.5, 0, 0). Spin–orbit coupling, which is left out, may narrow this gap. In our tests on 186 insulators with lead, pooled over methods from PBE and r²SCAN to hybrids and G₀W₀, it took 0.3 eV off the gap in the median, and up to 1.4. Here k is in the reciprocal axes of the conventional cell."]}, "run_times": {"this_calculation": ["The learned potential PET-OMat, first guess at the structure, which DFT may not use (24 atoms): 9 s on 4 vCPUs (AMD EPYC).", "VASP, vdW-DF2 single point (24 atoms, 12 k-points, spin-polarised, light settings): 2.0 min on 32 vCPUs (AMD EPYC).", "The learned potential PET-OMat, finite-difference Hessian to precondition DFT's relaxation, 2 runs (24 atoms): 10 to 11 s each on 4 vCPUs (Intel Xeon).", "VASP, vdW-DF2 relaxation, 2 runs (24 atoms): 8.4 min (60 k-points, 3 steps) and 9.0 min (12 k-points, 9 steps) on 32 vCPUs (Intel Xeon).", "VASP, vdW-DF2 single point with band energies (24 atoms, 30 k-points, bands at 89 k-points): 13 min on 32 vCPUs (AMD EPYC).", "Together these used 18 vCPU-hours."]}}